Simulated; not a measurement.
{"formula": "Cd3O2S", "space_group": "Cc", "property": "electric field gradients and quadrupole couplings", "method": {"name": "r²SCAN", "program": "dft", "known_error": "In our tests on 74 crystals, 83 quadrupole couplings of various elements lay typically 10% from the measured ones, and within 25% four times in five, though small ones can be far off."}, "notes": ["The gradients are for atoms at rest. Vzz is the tensor's principal value of largest size. A coupling is the size of eQVzz/h, for the isotope's tabulated quadrupole moment Q (Stone, IAEA, INDC(NDS)-0833, 2021). A site's number counts its element's sites in the structure's order.", "The remaining notes are on the crystal's structure and ground state.", "The gap of an oxide of Zn, Cd, In or tetravalent Sn in r²SCAN is often half the real one."], "values": {"sites": {"Cd1": {"Vzz_1e21_V_per_m2": 4.86, "asymmetry": 0.1}, "Cd2": {"Vzz_1e21_V_per_m2": 5.66, "asymmetry": 0.46}, "Cd3": {"Vzz_1e21_V_per_m2": -6.09, "asymmetry": 0.69}, "O1": {"Vzz_1e21_V_per_m2": -1.94, "asymmetry": 0.63, "Vzz_axis": "at 59° to its shortest bond (to Cd)", "isotope": "17O", "quadrupole_coupling_size_MHz": 1.2, "highest_NQR_line_MHz": 0.338}, "O2": {"Vzz_1e21_V_per_m2": 2.66, "asymmetry": 0.46, "Vzz_axis": "at 57° to its shortest bond (to Cd)", "isotope": "17O", "quadrupole_coupling_size_MHz": 1.64, "highest_NQR_line_MHz": 0.475}, "S": {"Vzz_1e21_V_per_m2": -1.94, "asymmetry": 0.22, "isotope": "33S", "quadrupole_coupling_size_MHz": 3.26, "highest_NQR_line_MHz": 1.64}}}, "structure": {"cell": {"a": 6.493, "b": 11.371, "c": 6.449, "beta": 108.76}, "sites": [["Cd", "4a", 0, 0.0804, 0], ["Cd", "4a", 0.0561, 0.2263, 0.5059], ["Cd", "4a", 0.0568, 0.3956, 0.0427], ["O", "4a", 0.4116, 0.2587, 0.6427], ["O", "4a", 0.4101, 0.4185, 0.1387], ["S", "4a", 0.4112, 0.0903, 0.1324]], "relaxed_in": "r²SCAN", "starting_structure": "a calculated one from the Alexandria database"}, "ground_state": {"method": "r²SCAN", "program": "dft", "energy_above_hull_meV_per_atom": 88, "magnetic_order": "none"}, "notes_on_the_results": {"notes": ["By Löwdin's projections, O1's p orbital along the axis of Vzz holds 1.80 electrons, and the two across it 1.76 each on average; O2's p orbital along the axis of Vzz holds 1.74 electrons, and the two across it 1.79 each on average. These counts move charge from anions to cations, so they compare only between sites with like neighbours, and to about 0.03 electron. In our tests an imbalance of under 0.2 electron followed the gradient poorly."]}, "run_times": {"this_property": ["r²SCAN single point with electric field gradients (12 atoms, 192 k-points): 23 s on 4 vCPUs (AMD EPYC).", "r²SCAN single point (12 atoms, 192 k-points): 36 s on 4 vCPUs (AMD EPYC).", "Together these used 3.9 vCPU-minutes."]}}